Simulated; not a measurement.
{"formula": "SrCaRh2Zn", "space_group": "Imm2", "property": "Bader charges", "method": {"name": "r²SCAN, with Bader's analysis of the density", "program": "our DFT code", "known_error": "In our tests on over 100 crystals, our DFT code's and VASP's mean charges of an element differed by 0.01 e in the median, and by about 0.3 e at most, in perchlorates, where our DFT code's match a calculation with all the electrons."}, "notes": ["A Bader charge is not an oxidation state: in a salt it's usually smaller, and in an alloy it also counts how the atoms share the space.", "Our own script averages the atoms' charges, and gives any maximum of the density on a bond between two like atoms of a non-metal or metalloid to those atoms.", "Electrons between the atoms, as in an electride, count as an atom's unless the density has a maximum there."], "values": {"mean_charges_e": {"Sr": 1.25, "Ca": 1.32, "Rh": -1.24, "Zn": -0.09}, "mean_basin_volumes_Å3": {"Sr": 18.7, "Ca": 14.5, "Rh": 27.0, "Zn": 19.0}}, "structure": {"cell": {"a": 4.12, "b": 5.752, "c": 8.957}, "sites": [["Sr", "2a", 0, 0, 0], ["Ca", "2a", 0, 0, 0.4027], ["Rh", "4d", 0, 0.2611, 0.7039], ["Zn", "2b", 0, 0.5, 0.1989]], "relaxed_in": "r²SCAN", "starting_structure": "a calculated one from the Open Quantum Materials Database"}, "ground_state": {"method": "r²SCAN", "program": "our DFT code", "energy_above_hull_meV_per_atom": 30, "magnetic_order": "none"}, "run_times": {"this_property": ["Our DFT code, r²SCAN single point with Bader charges (5 atoms, 864 k-points): 34 s on 4 vCPUs (AMD EPYC)."]}}